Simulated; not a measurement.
{"formula": "Y4In3Al", "space_group": "P4/mmm", "property": "electric field gradients and quadrupole couplings", "method": {"name": "r²SCAN", "program": "dft", "known_error": "In our tests on 74 crystals, 83 quadrupole couplings of various elements lay typically 10% from the measured ones, and within 25% four times in five, though small ones can be far off."}, "notes": ["The gradients are for atoms at rest. Vzz is the tensor's principal value of largest size. A coupling is the size of eQVzz/h, for the isotope's tabulated quadrupole moment Q (Stone, IAEA, INDC(NDS)-0833, 2021). A site's number counts its element's sites in the structure's order.", "Spin–orbit coupling is left out, which can move the gradients at and beside In. In our tests it moved some heavy elements' by next to nothing, and Bi's in Bi₂Se₃ by over half."], "structure": {"cell": {"a": 3.695, "c": 15.059}, "sites": [["Y", "2g", 0, 0, 0.1287], ["Y", "2g", 0, 0, 0.3829], ["In", "1c", 0.5, 0.5, 0], ["In", "2h", 0.5, 0.5, 0.2558], ["Al", "1d", 0.5, 0.5, 0.5]], "relaxed_in": "r²SCAN", "starting_structure": "a calculated one from the Alexandria database"}, "values": {"sites": {"Y1": {"Vzz_1e21_V_per_m2": 0.35, "asymmetry": 0.0}, "Y2": {"Vzz_1e21_V_per_m2": 0.07, "asymmetry": 0.0}, "In1": {"Vzz_1e21_V_per_m2": -1.74, "asymmetry": 0.0, "isotope": "115In", "quadrupole_coupling_size_MHz": 32.5, "highest_NQR_line_MHz": 5.41}, "In2": {"Vzz_1e21_V_per_m2": -0.61, "asymmetry": 0.0, "isotope": "115In", "quadrupole_coupling_size_MHz": 11.4, "highest_NQR_line_MHz": 1.89}, "Al": {"Vzz_1e21_V_per_m2": 0.08, "asymmetry": 0.0, "Vzz_axis": "along c", "isotope": "27Al", "quadrupole_coupling_size_MHz": 0.296, "highest_NQR_line_MHz": 0.089}}}, "ground_state": {"method": "r²SCAN", "program": "dft", "energy_above_hull_meV_per_atom": 47, "magnetic_order": "none"}, "notes_on_the_results": {"notes": ["By Löwdin's projections, Al's p orbital along the axis of Vzz holds 0.76 electrons, and the two across it 0.77 each on average. These counts move charge from anions to cations, so they compare only between sites with like neighbours, and to about 0.03 electron. In our tests an imbalance of under 0.2 electron followed the gradient poorly.", "At Y1, Y2, In1 and In2, a coarser mesh of k-points may change the gradient by up to a quarter, or by 0.04 × 10²¹ V/m² where it is small."]}, "run_times": {"this_property": ["r²SCAN single point with electric field gradients (8 atoms, 1,936 k-points): 11 s on 16 vCPUs (AMD EPYC).", "r²SCAN single point with electric field gradients (8 atoms, 864 k-points): 17 s on 4 vCPUs (AMD EPYC).", "r²SCAN single point (8 atoms, 484 k-points): 17 s on 4 vCPUs (AMD EPYC).", "Together these used 5.2 vCPU-minutes."]}}